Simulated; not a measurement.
{"formula": "AgSCN", "space_group": "Pnnm", "property": "refractive index and optical absorption", "method": {"name": "r²SCAN by independent particles, moved to HSE06's gap, without excitons, local fields, phonons or spin–orbit coupling", "program": "dft", "known_error": "In our tests on 54 crystals with direct gaps over 1.2 eV, it missed the refractive index measured below the gap by 3% on average, while Abbe numbers were about a quarter too high, and absorption near the edge was often only half the measured."}, "notes": ["Local fields, which are strong in a molecule or a molecular ion, would lower the index most along its bonds, and can halve the birefringence.", "The onsets share the error of HSE06's gap. In our tests on 80 compounds of Cu or Ag, HSE06 missed the measured gap by 0.35 eV on average, and was usually too narrow.", "The remaining notes are on the crystal's structure and ground state.", "r²SCAN puts Cu's and Ag's filled d levels too high, so such a compound's gap is typically 0.6 to 1.1 eV too narrow, and can close."], "structure": {"cell": {"a": 6.948, "b": 11.255, "c": 4.139}, "sites": [["Ag", "4g", 0.168, 0.1443, 0], ["C", "4g", 0.3463, 0.872, 0], ["N", "4g", 0.2495, 0.9567, 0], ["S", "4g", 0.4778, 0.7499, 0]], "relaxed_in": "r²SCAN", "starting_structure": "a calculated one from the Materials Project"}, "values": {"refractive_index_at_long_wavelengths": 1.98, "electronic_permittivity": 3.92, "refractive_index_at_589_nm": 2.05, "refractive_index_at_589_nm_by_polarisation": {"along a": 2.05, "along b": 2.23, "along c": 1.85}, "birefringence_at_long_wavelengths": 0.344, "birefringence_at_589_nm": 0.38, "abbe_number": 20, "onset_of_direct_absorption_at_1_per_μm_eV": 3.82, "onset_above_band_gap_eV": 0.26, "onset_of_direct_absorption_at_10_per_μm_eV": 4.63, "direct_absorption_at_589_nm_per_μm": 0, "efficiency_of_an_ideal_solar_cell_0.5_μm_thick_by_direct_absorption_percent": 0.3}, "ground_state": {"method": "r²SCAN", "program": "dft", "energy_above_hull_meV_per_atom": 276, "magnetic_order": "none"}, "notes_on_the_results": {"notes": ["Every transition is moved up by 0.81 eV, which makes the least direct gap 3.55 eV, as in HSE06. That is also its band gap.", "The transition across r²SCAN's least direct gap, at Γ, is forbidden or nearly so: its Kane energy 2|p|²/m is under 0.01 eV. The first transition at that point whose mean Kane energy is 1 eV or more lies 0.55 eV higher.", "Some polarisation reaches 1 per μm at 3.79 eV, and at 4.08 eV all of them do, a spread of 0.29 eV. By axis, it is first reached at 3.79 eV along a, 4.02 eV along b and 4.08 eV along c.", "Up to 11 eV, the mean ε₂, smoothed, has peaks of 7.3 at 6.1 eV and 4.0 at 8.1 eV.", "The remaining notes are on the crystal's structure and ground state.", "Another structure of this formula, a measured one (COD 8100412) in space group C2/c, lies 7 meV per atom below the crystal."]}, "run_times": {"this_property": ["HSE06 single point (16 atoms, 30 k-points): 32 s on 16 vCPUs (AMD EPYC).", "r²SCAN single point with independent-particle optics, 2 runs (16 atoms, 60 k-points): 25 s (1 k-point for the optics, 30 empty bands) and 8.5 min (63 empty bands) on 4 vCPUs (Intel Xeon).", "Together these used 44 vCPU-minutes."]}}